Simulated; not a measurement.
{"formula": "Y2ScNi2", "space_group": "C2/m", "property": "Bader charges", "method": {"name": "r²SCAN, with Bader's analysis of the density", "program": "our DFT code", "known_error": "In our tests on over 100 crystals, our DFT code's and VASP's mean charges of an element differed by 0.01 e in the median, and by about 0.3 e at most, in perchlorates, where our DFT code's match a calculation with all the electrons."}, "notes": ["Sites are numbered by element in the order of the structure's list, and are given only where an element's atoms differ by 0.05 e or more.", "A Bader charge is not an oxidation state: in a salt it's usually smaller, and in an alloy it also counts how the atoms share the space.", "Our own script averages the atoms' charges, and gives any maximum of the density on a bond between two like atoms of a non-metal or metalloid to those atoms.", "Electrons between the atoms, as in an electride, count as an atom's unless the density has a maximum there."], "caution": "The crystal's structure or ground state is in some doubt; see the notes after the results.", "values": {"mean_charges_e": {"Y": 1.34, "Sc": 1.24, "Ni": -1.96}, "charges_of_unlike_sites_e": {"Y1": 1.41, "Y2": 1.26}, "mean_basin_volumes_Å3": {"Y": 19.0, "Sc": 13.7, "Ni": 26.8}}, "structure": {"cell": {"a": 12.303, "b": 3.664, "c": 10.756, "beta": 119.57}, "sites": [["Y", "4i", 0.0409, 0, 0.1902], ["Y", "4i", 0.1613, 0, 0.5752], ["Sc", "4i", 0.2907, 0, 0.1358], ["Ni", "4i", 0.3812, 0, 0.9512], ["Ni", "4i", 0.5013, 0, 0.6214]], "relaxed_in": "r²SCAN", "starting_structure": "a calculated one from the Alexandria database"}, "ground_state": {"method": "r²SCAN", "program": "our DFT code", "energy_above_hull_meV_per_atom": 20, "magnetic_order": "antiferromagnetic", "kind_of_order_is_decided_in_this_method": false}, "notes_on_the_results": {"notes": ["The remaining notes are on the crystal's structure and ground state.", "The magnetic order is undecided, since the lowest states are too close to rank with confidence. DFT often gives a metal weak moments that the real one lacks, so this one's may not be real."]}, "run_times": {"this_property": ["Our DFT code, r²SCAN single point with Bader charges (10 atoms, 480 k-points, spin-polarised): 3.1 min on 16 vCPUs (AMD EPYC)."]}}